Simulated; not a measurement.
{"material": "amorphous As₂₄Te₇₆", "family": "infrared chalcogenide glasses", "design": {"base": "Te", "second": "As", "second_percent": 24, "third": null, "third_percent": 0, "fourth": null, "fourth_percent": 0}, "nominal_atomic_percent": {"As": 24.0, "Te": 76.0}, "method": "One cell of this glass. A learned potential (a NEP) made a melt of about 100 atoms at 1400 K. The DFT code then cooled it on r²SCAN+rVV10's own forces, from 1200 to 300 K at 14 K/ps under 0.3 GPa, at Γ, with large-core PAW datasets, a cutoff of 300 eV, a smearing of 0.15 eV, steps of 12 fs and a loose convergence of the electrons. It then relaxed the atoms and the volume at 0 K, with its usual datasets. One cell's values scatter about the glass's. The load was chosen to bring six trial glasses near their measured densities when a learned potential cooled them. So fast a quench leaves more disorder than a real glass has, and the composition may really crystallise or unmix. The DFT code calculated the cells in r²SCAN+rVV10 at Γ, without spin. A cell counts as relaxed if no force is over 0.15 eV/Å. A learned potential proposes how the ions follow a strain or a field, and directions in which it slides are pinned. That can leave one cell's modulus a fifth too high. The moduli are Voigt's averages, an upper bound. Neighbours are counted within 0.4 Å of the sum of their covalent radii but not across four-membered rings, and their means are over the atoms. The mean bond length averages each kind of bond's median. The formation energy is from the elements' crystals, in the same build and at the same cutoff but on their own k-meshes, with no correction. The electrons' responses are plain r²SCAN's. ε∞ and the Born charges are by perturbation theory, on a shifted 2×2×2 mesh. The spectrum is the DFT code's, of independent electrons on a 2×2×2 mesh, with the empty bands raised by HSE06's shift. Tauc's line is fitted where α is 100,000 to 400,000 per cm. The index is at 1550 nm, from that spectrum alone. The index leaves out the defects' absorption, below the Tauc gap or under 0.25 eV in r²SCAN. From that cut up to the foot of the range of Tauc's fit, or to 0.2 eV above the cut if that is higher, ε₂ is capped by a curve of Tauc's form, (1 − cut/E)², which is scaled to meet the spectrum there, so that ε₂ falls to zero with no step. That shape is a choice. The cut, and the share of ε₂ that the cap keeps, are the whole glass's. A nearly gapless cell's index can be a fifth from the others'. In plain r²SCAN this cell's gap is 0.59 eV at Γ, but 0.41 eV on the spectrum's mesh, so a gap at Γ overstates its band gap.", "check_against_measurements": "None of these values has been checked against measurements.", "atoms_in_the_cell": {"As": 24, "Te": 76}, "density_g_per_cm3": 5.358, "youngs_modulus_gpa": null, "mean_coordination": 2.36, "mean_bond_length_angstrom": 2.694, "formation_energy_ev_per_atom": 0.109, "static_dielectric_constant": 20.965, "refractive_index": 4.033, "tauc_gap_ev": 0.892, "bulk_modulus_gpa": null, "shear_modulus_gpa": null, "electronic_dielectric_constant": 14.599, "hse06_gap_between_levels_at_gamma_ev": 0.847, "failures": [], "structure_relaxed_by_dft": {"cubic_cell_side_angstrom": 15.273, "positions_angstrom": {"As": [[13.319, 3.197, 14.572], [12.345, 8.265, 14.34], [3.853, 9.203, 11.704], [8.533, 4.657, 10.868], [4.461, 14.876, 4.607], [8.443, 3.667, 2.683], [0.176, 8.441, 1.203], [14.24, 13.362, 3.129], [4.968, 12.074, 10.24], [7.052, 9.294, 1.784], [6.336, 4.594, 3.649], [2.454, 11.975, 9.977], [2.245, 7.767, 4.097], [3.844, 1.112, 1.459], [7.717, 12.482, 6.063], [11.365, 9.951, 8.196], [5.101, 3.917, 9.371], [1.94, 9.723, 13.209], [5.68, 15.063, 2.47], [3.262, 4.955, 6.136], [2.992, 5.395, 3.653], [2.308, 13.808, 4.038], [5.011, 13.009, 1.242], [12.22, 2.361, 10.399]], "Te": [[9.71, 5.831, 1.987], [9.767, 5.225, 13.185], [1.841, 14.39, 9.227], [8.555, 9.081, 14.049], [7.457, 11.944, 1.771], [2.108, 14.369, 1.463], [1.698, 10.763, 2.073], [1.928, 2.425, 14.373], [13.06, 5.312, 7.479], [12.685, 12.783, 1.063], [5.631, 8.671, 3.994], [13.41, 12.547, 9.645], [12.837, 3.56, 3.941], [11.811, 2.135, 1.836], [0.428, 5.898, 3.684], [4.342, 6.706, 12.354], [7.186, 6.659, 4.995], [10.585, 9.335, 0.64], [10.842, 14.611, 2.044], [15.072, 2.106, 0.898], [5.8, 14.373, 9.263], [12.203, 0.999, 13.54], [2.774, 4.689, 10.362], [9.343, 10.889, 4.755], [5.479, 14.299, 14.246], [14.471, 14.798, 13.189], [6.878, 7.406, 10.866], [3.48, 11.332, 6.516], [3.052, 7.523, 6.588], [5.391, 12.188, 4.609], [12.711, 2.598, 7.761], [12.442, 13.945, 4.942], [8.182, 14.66, 15.088], [6.222, 6.16, 8.516], [10.441, 6.014, 8.383], [6.149, 2.77, 5.543], [12.661, 4.778, 11.25], [3.207, 2.155, 3.78], [14.287, 10.047, 14.734], [3.85, 0.353, 10.696], [8.758, 11.343, 9.877], [14.595, 13.924, 6.725], [15.257, 8.511, 11.885], [0.774, 4.126, 6.46], [3.24, 4.621, 0.157], [11.556, 14.493, 9.866], [7.681, 6.454, 14.555], [5.31, 10.347, 8.296], [12.376, 11.034, 11.951], [9.995, 1.017, 6.22], [0.241, 10.071, 8.069], [5.434, 10.288, 13.494], [8.661, 1.973, 14.177], [9.422, 13.602, 8.308], [0.988, 0.48, 5.216], [13.338, 9.005, 6.722], [8.243, 12.627, 12.198], [8.203, 2.905, 7.37], [0.197, 1.249, 11.164], [6.296, 3.484, 11.667], [1.216, 7.862, 9.435], [4.777, 8.899, 0.573], [9.628, 8.815, 6.549], [10.886, 12.822, 13.27], [9.589, 2.166, 10.537], [1.866, 12.278, 12.508], [13.496, 8.669, 2.914], [15.075, 10.98, 4.048], [8.241, 14.721, 4.731], [11.138, 8.085, 10.06], [10.912, 5.502, 4.469], [6.887, 3.261, 0.591], [13.349, 6.508, 0.763], [15.055, 3.804, 12.576], [1.809, 2.657, 8.598], [1.815, 6.51, 13.998]]}}, "notes_on_the_results": {"why_null": "Values of youngs_modulus_gpa, bulk_modulus_gpa and shear_modulus_gpa that aren't known to be sound are left out."}, "run_times": ["melt and quench on a learned NEP in LAMMPS, and an anneal on PET-MAD-S 1.6, of which only 4 hot melts are used here, 6 runs (100 atoms): 1,026 to 1,107 s each on 4 vCPUs (AMD EPYC).", "r²SCAN+rVV10 dynamics in the DFT code, for one of a quench's four stages, 16 runs (100 atoms): 150 to 212 s each on one H200.", "r²SCAN+rVV10 relaxation, 4 runs (100 atoms): 163 to 483 s each on 8 vCPUs (AMD EPYC).", "r²SCAN optical spectrum and HSE06 levels in the DFT code, 4 runs (100 atoms): 212 to 269 s each on 16 vCPUs (AMD EPYC, Intel Xeon).", "r²SCAN+rVV10 elastic constants in the DFT code, with the ions' moves proposed by the learned potential PET-MAD-S 1.6, 4 runs (100 atoms): 321 to 893 s each on 16 vCPUs (AMD EPYC, Intel Xeon).", "r²SCAN response to a field in the DFT code, 4 runs (100 atoms): 413 to 1,176 s each on 16 vCPUs (AMD EPYC, Intel Xeon).", "r²SCAN+rVV10 force constants in the DFT code, along moves proposed by the learned potential PET-MAD-S 1.6, 4 runs (100 atoms): 145 to 242 s each on 16 vCPUs (Intel Xeon)."]}